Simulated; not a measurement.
{"formula": "Ni14GaAs", "space_group": "P4/mmm", "property": "magnetocrystalline anisotropy and orbital moments", "method": {"name": "r²SCAN with spin–orbit coupling, in the projected form, by second variation, summed by tetrahedra, without the spins' canting", "program": "dft", "known_error": "On 20 ferromagnetic metals in our tests, given their measured structures and orders, it had the measured easy direction for 16 and the anisotropy constant within a factor of two for 10, but another order can reverse its sign. r²SCAN has no unique form for spins that can tilt. On 60 random magnets with small cells, in the DFT code but with smearing, older PAW data and coarser k-meshes, the spin–orbit part in its multicollinear form, which we trust less, differed from the projected form's by a median of 21%, and had the other sign for 6."}, "notes": ["The anisotropy is for 0 K, and includes the dipolar energy. We haven't tested the orbital moments against measurements.", "An element's sites are numbered as they come in the structure.", "The remaining notes are on the crystal's structure and ground state.", "r²SCAN can give a metal moments that are too large, or that the real one lacks, and can choose the wrong order."], "caution": "The crystal's structure or ground state is in some doubt; see the notes after the results.", "values": {"anisotropy_constant_MJ_per_m3": -0.075, "anisotropy_energy_meV_per_magnetic_atom": -0.0068, "easy_plane_at_right_angles_to": "c", "direction_is_clear_of_the_k_point_error": true, "field_that_turns_it_out_of_the_plane_T": 0.35, "spin_magnetisation_T": 0.53, "orbital_moments_μB": {"spins along c": {"Ni1": 0.068, "Ni2": 0.072, "Ni3": 0.015, "Ni4": 0.046, "Ni5": 0.039}, "spins along a": {"Ni1": 0.078, "Ni2": 0.079, "Ni3": 0.021, "Ni4": 0.05, "Ni5": 0.036}}}, "structure": {"cell": {"a": 4.978, "c": 7.002}, "sites": [["Ni", "1a", 0, 0, 0], ["Ni", "1c", 0.5, 0.5, 0], ["Ni", "2e", 0, 0.5, 0.5], ["Ni", "2f", 0, 0.5, 0], ["Ni", "8r", 0.2501, 0.2501, 0.2445], ["Ga", "1b", 0, 0, 0.5], ["As", "1d", 0.5, 0.5, 0.5]], "relaxed_in": "r²SCAN", "starting_structure": "a calculated one from the Alexandria database"}, "ground_state": {"method": "r²SCAN", "program": "dft", "energy_above_hull_meV_per_atom": 45, "magnetic_order": "ferromagnetic", "kind_of_order_is_decided_in_this_method": false}, "notes_on_the_results": {"notes": ["Spin–orbit coupling is added to the collinear state by second variation. In r²SCAN the spin moments within atomic spheres are Ni1 0.87, Ni2 0.91, Ni3 0.30, Ni4 0.79, Ni5 0.60, Ga −0.03 μB. The magnetic atoms are taken to be those of Ni1, Ni2, Ni4 and Ni5.", "The spins lie in the plane at right angles to c. Along c they cost 0.0068 meV per magnetic atom more, so K = −0.075 MJ/m³, to within about 0.036 from the k-points and how they are summed.", "In meV per magnetic atom, the energy along a less that along c is made of +0.0015 from spin–orbit coupling in second variation with smearing, −0.0065 from removing the smearing and −0.0018 from the dipolar fields between the atoms (without a sample's shape). Half the change in each element's spin–orbit energy is Ni −0.0003, Ga +0.0000, As +0.0028. That splits what two elements cause together equally between them, and would add up to the first part if second order were exact. Here the shares add up to +0.0025, which is far from it, so they are at best a rough guide to which element causes the anisotropy.", "Orbital moments are means over a site's atoms, projected on orthogonalised (Löwdin) atomic orbitals, in second variation, and positive where parallel to the atom's spin.", "As a magnet it has no easy axis, and so no magnetic hardness.", "The dipolar part is summed over the spin density of the run without spin–orbit coupling. It leaves out each atom's field on itself, taking an atom to be all the points that lie nearest to it.", "In its projected form, r²SCAN sees the spin density only along the direction that is being tested, so a tilt of the spins away from that direction has no exchange field. Symmetry lets the spins cant when they lie along some of these directions. The projected form leaves out the energy of that canting, which can exceed the whole anisotropy, and reverse its sign.", "By the DFT code's own check, second variation's spin–orbit part may be off even in sign, through terms of higher order in the coupling or too coarse a k-mesh.", "By the DFT code's own check, the state without spin–orbit coupling may be unstable. No lower one was sought, and it could have another anisotropy.", "The finest k-mesh has 5,832 points. The directions' energies are summed on it by tetrahedra, which have no smearing but converge more slowly with the k-mesh. The density, the spin and orbital moments and the elements' shares have a Gaussian smearing of 0.1 eV. The PAW data and the cutoff, of 528 eV, are the defaults of the DFT code.", "The remaining notes are on the crystal's structure and ground state.", "The magnetic order is undecided, since the lowest states are too close to rank with confidence."]}, "run_times": {"this_property": ["r²SCAN single point (16 atoms, 216 k-points, spin-polarised): 93 s on 4 vCPUs (Intel Xeon).", "NumPy and SciPy, dipolar sum over the spin density: 22 s on 4 vCPUs (Intel Xeon).", "r²SCAN single point with force-theorem magnetic anisotropy, continued from the converged state, 2 runs (16 atoms, 216 k-points, spin-polarised): 14 min (1,728-point k-mesh for the non-self-consistent bands) and 27 min (5,832-point k-mesh for the non-self-consistent bands) on 4 vCPUs (Intel Xeon).", "Together these used 2.9 vCPU-hours."]}}